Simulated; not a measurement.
{"material": "amorphous SiO₂/largely crystalline HfO₂ with an oxide layer of 75% Nb and 25% Ga", "family": "dipole layers between amorphous silica and largely crystalline hafnia", "design": {"dopant": "Ga", "codopant": "Nb", "share": 75}, "added_cations_1e14_per_cm2": {"Ga": 1.81, "Nb": 5.44}, "method": "Learned potentials made this structure. NEP89 quenched the two films, and PET-MAD relaxed them, and then, with every mass set to 25 u, melted the middle of the stack at 5000 K, held it at 3200 K for 4.5 ps, cooled it to 1400 K in 9 ps and then to 100 K, and relaxed it. r²SCAN at 500 eV (PAW, Γ point, dipole correction) then relaxed it for up to 12 steps, towards 0.12 eV/Å. Atoms tagged 0 stayed where the potentials put them, and those tagged 2 moved as one body. The undoped stacks' and crystalline oxides' values were calculated beforehand in the DFT code, with the same PAW files. A threshold shift is the vacuum step of a blank, which is the same stack with a layer of HfO₂, less this stack's.", "check_against_measurements": "This method missed its check: for six elements, differences between mean shifts were 0.32 V off, where 0.25 was allowed and predicting no change gives 0.44. That supports a large change's direction, and not its size. The other quantities are unchecked. No measured shift was compared for Ga. No measured shift was compared for Nb.", "limits": "There is no silicon channel, gate metal or fixed charge, and the layer was put at the interface by hand. The potentials have no explicit long-range electrostatics. PET-MAD's energies favour large dipoles more than r²SCAN's do, so it probably exaggerates differences between layers. The slab's free faces can set its gap. The melt's height is fixed by an assumed volume for each oxide, which the added thickness mostly repeats.", "note": "This is one small glass. Its step scatters from glass to glass by 0.6 to 1.2 V, depending on the layer, so only the mean of many is a prediction. A state's shares are as the DFT code divides it among the atoms, and another division would give other shares.", "zero_of_the_shifts": "The blank only adds HfO₂ to HfO₂, which should shift nothing, yet its vacuum step lies 0.26 ± 0.05 V from that of the stack with no layer, for an unknown cause. So the zero of these shifts is unsure by about that much, and those from the blank were mostly more negative than the measured ones. This layer's mean shift is negative from the blank and positive from the stack with no layer, so the calculation doesn't show which way it moves a threshold.", "threshold_shift_of_all_cells_V": {"mean": -0.053, "standard_error": 0.064, "cells": 125, "mean_from_the_stack_with_no_layer": 0.201}, "r2SCAN": {"vacuum_step_hafnia_less_silica_eV": -1.677, "slab_gap_eV": 3.29, "highest_filled_state_shares": {"O": 0.95, "Si": 0.0, "Hf": 0.05, "Nb": 0.0, "Ga": 0.0}, "lowest_empty_state_shares": {"O": 0.32, "Si": 0.01, "Hf": 0.01, "Nb": 0.66, "Ga": 0.01}, "threshold_shift_V": 0.312, "largest_force_left_eV_per_angstrom": 0.099, "dopants": {"Ga": {"effective_coordination_number": 3.88, "oxygen_bond_angstrom": 1.849, "share_of_its_oxygens_on_Si": 0.0, "share_of_its_oxygens_on_Hf": 0.38}, "Nb": {"effective_coordination_number": 4.16, "oxygen_bond_angstrom": 1.882, "share_of_its_oxygens_on_Si": 0.17, "share_of_its_oxygens_on_Hf": 0.46}}, "Si_O_Si_bridges": 46, "oxygens_on_one_Si": 4, "O_O_bonds": 0}, "structure_from_the_learned_potentials": {"cell_angstrom": [10.5, 10.5, 30.0], "elements": "O O O O O Si Si O Si Si Si Si O O O O O O Si O O O Si O Si Si O Si Si O O O O O O Si O O O O Si O O O O Si Si Si O O O Si Si Si O O O O O O O Si O O O Si O O Si Si O O Hf O O O Hf Hf O O O O Hf O O Hf O O Hf O Hf O O O Hf O O O O O Hf Hf O O O O O O O Hf O O O O O O O Hf Hf Hf Hf O O O O O Hf O O Hf Hf O O Hf Hf O O Hf Hf O Hf Hf O O O O Nb O O Nb O O O O O Nb Nb O O Ga O O Ga O O O O Nb O Nb", "tags": "00011101110100101100001110110011101000110001010010101100001001111000111112211211212111211122221112222112222221121112112221112222221211211211122111111111111111111111111111", "positions_angstrom": [[0.65, 7.372, 8.862], [7.923, 1.244, 9.09], [8.606, 9.774, 6.077], [2.585, 2.798, 13.465], [2.771, 9.83, 11.142], [7.908, 6.592, 10.234], [7.054, 9.508, 6.52], [6.706, 6.619, 11.329], [8.223, 2.786, 9.405], [5.547, 5.633, 11.905], [3.577, 5.791, 7.452], [3.301, 9.652, 12.672], [9.646, 9.429, 8.385], [1.666, 3.479, 5.525], [8.894, 7.858, 10.375], [0.365, 2.667, 7.624], [0.229, 4.632, 12.225], [2.486, 6.364, 11.339], [6.63, 6.561, 7.255], [2.725, 1.775, 7.147], [2.504, 6.864, 6.853], [7.392, 6.573, 8.7], [2.777, 1.58, 14.559], [1.35, 1.452, 11.511], [6.974, 3.116, 12.034], [6.426, 0.661, 8.828], [5.669, 0.375, 10.196], [9.48, 4.085, 11.385], [10.016, 9.482, 6.817], [9.395, 3.806, 5.753], [9.629, 2.964, 10.211], [8.823, 5.32, 10.585], [4.889, 10.004, 12.556], [0.58, 0.2, 6.634], [6.448, 1.64, 12.435], [1.262, 1.297, 7.637], [8.175, 3.65, 8.066], [7.003, 2.709, 5.826], [6.988, 3.224, 10.398], [4.702, 5.118, 10.626], [0.353, 3.848, 6.477], [1.536, 0.612, 9.065], [5.041, 6.431, 7.544], [4.008, 1.817, 11.53], [3.737, 4.37, 6.707], [2.953, 6.67, 12.872], [5.783, 1.675, 6.136], [3.136, 2.977, 6.142], [3.183, 6.602, 17.25], [4.432, 2.27, 5.408], [2.652, 0.211, 13.705], [7.929, 3.869, 6.479], [3.101, 5.169, 10.432], [1.46, 0.108, 10.59], [6.676, 9.743, 8.093], [6.801, 7.912, 6.35], [5.627, 1.62, 7.77], [6.175, 0.134, 5.694], [4.547, 6.364, 12.927], [0.434, 5.36, 7.094], [0.163, 8.031, 6.4], [10.153, 8.485, 9.589], [0.307, 9.482, 10.69], [6.089, 4.305, 12.647], [2.85, 8.231, 13.238], [0.928, 6.899, 7.306], [2.892, 5.455, 8.884], [7.207, 5.324, 6.368], [5.267, 0.817, 11.682], [2.573, 2.478, 11.847], [2.438, 3.768, 10.901], [1.968, 5.851, 13.853], [10.17, 2.4, 19.222], [1.506, 0.118, 22.579], [10.25, 8.223, 24.589], [6.56, 3.436, 17.083], [6.76, 7.497, 19.236], [3.253, 1.535, 23.062], [3.219, 6.497, 20.812], [10.281, 3.874, 20.707], [6.755, 0.165, 24.533], [8.408, 8.72, 18.889], [10.251, 6.783, 23.065], [6.673, 9.074, 20.664], [9.885, 2.527, 17.159], [6.893, 2.12, 18.696], [5.002, 7.898, 22.775], [3.241, 1.225, 20.876], [1.461, 10.268, 20.499], [6.653, 1.093, 20.604], [5.003, 9.371, 24.164], [8.514, 5.37, 22.579], [3.252, 0.166, 24.535], [8.499, 7.896, 22.777], [3.287, 2.464, 19.225], [1.491, 3.622, 18.813], [1.365, 6.174, 18.906], [6.749, 8.224, 24.592], [5.002, 2.649, 22.772], [6.754, 5.414, 24.534], [5.003, 4.121, 24.162], [1.458, 5.001, 20.57], [1.05, 4.779, 16.016], [10.255, 5.414, 24.539], [3.253, 5.416, 24.537], [3.253, 8.226, 24.589], [8.514, 0.118, 22.579], [1.505, 5.368, 22.58], [10.255, 0.164, 24.537], [10.116, 7.584, 19.222], [10.359, 6.475, 20.951], [8.503, 2.647, 22.777], [5.011, 8.64, 18.828], [8.505, 0.95, 14.956], [3.206, 9.178, 20.573], [1.502, 7.896, 22.778], [8.236, 8.583, 15.414], [3.263, 7.624, 19.128], [3.251, 6.786, 23.064], [6.75, 6.785, 23.065], [1.503, 9.371, 24.164], [8.503, 6.239, 19.154], [6.796, 3.921, 21.088], [5.181, 5.98, 18.879], [5.007, 0.122, 22.578], [10.254, 2.974, 24.586], [8.503, 9.37, 24.164], [6.751, 2.975, 24.588], [1.505, 2.646, 22.775], [1.505, 4.12, 24.164], [8.448, 4.865, 20.581], [3.255, 2.974, 24.588], [3.641, 3.888, 17.437], [5.129, 4.822, 20.589], [6.752, 1.537, 23.063], [6.993, 6.504, 17.028], [10.382, 1.215, 20.919], [8.506, 4.12, 24.163], [4.984, 10.225, 20.372], [8.697, 0.948, 18.955], [8.416, 10.178, 20.435], [10.254, 1.533, 23.062], [5.004, 5.371, 22.578], [3.214, 3.921, 20.674], [6.676, 6.452, 20.949], [10.466, 10.304, 16.465], [8.579, 6.935, 16.063], [9.325, 5.821, 14.65], [4.547, 0.835, 18.59], [2.157, 5.074, 17.404], [10.39, 3.047, 14.401], [5.692, 9.629, 15.481], [10.238, 9.154, 20.613], [1.452, 8.774, 18.751], [4.193, 1.564, 15.405], [10.131, 1.545, 15.69], [5.486, 4.92, 17.02], [8.49, 3.414, 12.497], [8.397, 3.414, 19.115], [7.456, 10.22, 15.744], [1.524, 0.986, 18.79], [5.106, 5.19, 15.379], [1.477, 10.142, 17.395], [5.19, 3.169, 19.325], [6.676, 0.607, 17.246], [3.146, 9.75, 16.789], [9.998, 7.185, 17.14], [4.732, 0.198, 16.607], [1.656, 1.598, 15.687], [0.353, 4.804, 14.141]]}, "structure_after_r2SCAN": {"cell_angstrom": [10.5, 10.5, 30.0], "elements": "O O O O O Si Si O Si Si Si Si O O O O O O Si O O O Si O Si Si O Si Si O O O O O O Si O O O O Si O O O O Si Si Si O O O Si Si Si O O O O O O O Si O O O Si O O Si Si O O Hf O O O Hf Hf O O O O Hf O O Hf O O Hf O Hf O O O Hf O O O O O Hf Hf O O O O O O O Hf O O O O O O O Hf Hf Hf Hf O O O O O Hf O O Hf Hf O O Hf Hf O O Hf Hf O Hf Hf O O O O Nb O O Nb O O O O O Nb Nb O O Ga O O Ga O O O O Nb O Nb", "tags": "00011101110100101100001110110011101000110001010010101100001001111000111112211211212111211122221112222112222221121112112221112222221211211211122111111111111111111111111111", "positions_angstrom": [[0.65, 7.372, 8.862], [7.923, 1.244, 9.09], [8.606, 9.774, 6.077], [2.674, 2.839, 13.489], [2.798, 9.9, 11.188], [7.944, 6.613, 10.222], [7.054, 9.508, 6.52], [6.769, 6.643, 11.343], [8.24, 2.79, 9.41], [5.592, 5.677, 11.901], [3.577, 5.791, 7.452], [3.343, 9.722, 12.712], [9.646, 9.429, 8.385], [1.666, 3.479, 5.525], [8.914, 7.888, 10.372], [0.365, 2.667, 7.624], [0.247, 4.689, 12.265], [2.556, 6.454, 11.328], [6.63, 6.561, 7.255], [2.725, 1.775, 7.147], [2.504, 6.864, 6.853], [7.392, 6.573, 8.7], [2.877, 1.651, 14.613], [1.404, 1.513, 11.512], [7.011, 3.152, 12.043], [6.426, 0.661, 8.828], [5.685, 0.39, 10.209], [9.519, 4.128, 11.395], [10.016, 9.482, 6.817], [9.395, 3.806, 5.753], [9.644, 2.987, 10.226], [8.877, 5.352, 10.566], [4.93, 10.058, 12.586], [0.58, 0.2, 6.634], [6.503, 1.671, 12.446], [1.262, 1.297, 7.637], [8.175, 3.65, 8.066], [7.003, 2.709, 5.826], [7.017, 3.249, 10.407], [4.744, 5.192, 10.612], [0.353, 3.848, 6.477], [1.536, 0.612, 9.065], [5.041, 6.431, 7.544], [4.067, 1.87, 11.535], [3.737, 4.37, 6.707], [3.023, 6.74, 12.866], [5.783, 1.675, 6.136], [3.136, 2.977, 6.142], [3.278, 6.713, 17.375], [4.432, 2.27, 5.408], [2.724, 0.272, 13.773], [7.929, 3.869, 6.479], [3.141, 5.229, 10.438], [1.485, 0.15, 10.606], [6.676, 9.743, 8.093], [6.801, 7.912, 6.35], [5.627, 1.62, 7.77], [6.175, 0.134, 5.694], [4.61, 6.421, 12.934], [0.434, 5.36, 7.094], [0.163, 8.031, 6.4], [10.179, 8.505, 9.592], [0.349, 9.5, 10.69], [6.105, 4.336, 12.64], [2.902, 8.291, 13.26], [0.928, 6.899, 7.306], [2.892, 5.455, 8.884], [7.207, 5.324, 6.368], [5.316, 0.858, 11.697], [2.636, 2.529, 11.871], [2.494, 3.842, 10.962], [2.06, 5.892, 13.84], [10.29, 2.514, 19.35], [1.62, 0.188, 22.714], [10.365, 8.293, 24.724], [6.669, 3.556, 17.205], [6.876, 7.613, 19.386], [3.368, 1.604, 23.197], [3.331, 6.591, 20.936], [10.402, 3.969, 20.842], [6.869, 0.235, 24.669], [8.518, 8.843, 19.019], [10.366, 6.853, 23.2], [6.784, 9.175, 20.807], [10.054, 2.676, 17.291], [7.02, 2.266, 18.825], [5.116, 7.968, 22.91], [3.364, 1.322, 21.004], [1.575, 10.368, 20.627], [6.756, 1.19, 20.72], [5.117, 9.441, 24.299], [8.628, 5.439, 22.714], [3.367, 0.235, 24.67], [8.614, 7.965, 22.912], [3.397, 2.587, 19.352], [1.608, 3.746, 18.932], [1.465, 6.285, 19.03], [6.863, 8.294, 24.727], [5.117, 2.719, 22.907], [6.868, 5.484, 24.669], [5.117, 4.19, 24.298], [1.572, 5.107, 20.693], [1.175, 4.939, 16.064], [10.37, 5.484, 24.674], [3.367, 5.486, 24.672], [3.368, 8.295, 24.725], [8.628, 0.188, 22.714], [1.619, 5.438, 22.715], [10.369, 0.233, 24.672], [10.227, 7.685, 19.35], [10.476, 6.568, 21.084], [8.618, 2.716, 22.912], [5.125, 8.756, 18.964], [8.606, 1.104, 15.121], [3.318, 9.274, 20.701], [1.616, 7.966, 22.914], [8.381, 8.734, 15.585], [3.387, 7.728, 19.254], [3.366, 6.855, 23.199], [6.865, 6.855, 23.2], [1.618, 9.44, 24.3], [8.611, 6.367, 19.309], [6.918, 4.011, 21.199], [5.293, 6.106, 19.009], [5.122, 0.192, 22.714], [10.369, 3.044, 24.721], [8.618, 9.439, 24.299], [6.866, 3.045, 24.723], [1.62, 2.716, 22.91], [1.62, 4.19, 24.299], [8.571, 4.968, 20.71], [3.37, 3.044, 24.724], [3.743, 4.027, 17.562], [5.247, 4.921, 20.717], [6.866, 1.606, 23.198], [7.136, 6.59, 17.143], [10.501, 1.307, 21.048], [8.621, 4.19, 24.299], [5.09, 10.337, 20.49], [8.81, 1.077, 19.091], [8.53, 10.285, 20.556], [10.369, 1.603, 23.198], [5.118, 5.44, 22.713], [3.326, 4.022, 20.811], [6.779, 6.542, 21.085], [10.58, 10.453, 16.608], [8.697, 7.058, 16.164], [9.443, 5.976, 14.725], [4.627, 0.949, 18.693], [2.237, 5.194, 17.498], [10.492, 3.169, 14.492], [5.83, 9.756, 15.627], [10.355, 9.252, 20.736], [1.573, 8.891, 18.869], [4.299, 1.659, 15.45], [10.249, 1.686, 15.813], [5.6, 5.046, 17.141], [8.521, 3.47, 12.509], [8.53, 3.552, 19.218], [7.589, 10.358, 15.917], [1.639, 1.095, 18.918], [5.229, 5.321, 15.503], [1.6, 10.256, 17.514], [5.297, 3.282, 19.448], [6.776, 0.746, 17.39], [3.262, 9.875, 16.885], [10.1, 7.262, 17.272], [4.836, 0.334, 16.708], [1.767, 1.703, 15.752], [0.425, 4.92, 14.18]]}, "run_times": ["melt and quench of 2 cells with the learned potential PET-MAD, 64 runs (170 atoms): 2,083 to 6,668 s each on 4 vCPUs (AMD EPYC, Intel Xeon).", "r²SCAN relaxation, 128 runs (170 atoms): 102 to 1,479 s each on 16 vCPUs (AMD EPYC, Intel Xeon).", "HSE06 single point, 4 runs (170 atoms): 487 to 857 s each on 16 vCPUs (AMD EPYC, Intel Xeon)."]}